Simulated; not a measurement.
{"formula": "Ni3Rh3Ir2", "space_group": "C2/m", "property": "electric field gradients and quadrupole couplings", "method": {"name": "r²SCAN", "program": "our DFT code", "known_error": "These runs use our DFT code's usual PAW data, as the ground state did."}, "notes": ["The gradients are for atoms at rest. Vzz is the tensor's principal value of largest size. A coupling is the size of eQVzz/h, for the isotope's tabulated quadrupole moment Q (Stone, IAEA, INDC(NDS)-0833, 2021). A site's number counts its element's sites in the structure's order.", "Spin–orbit coupling is left out, which can move the gradients at and beside Ir. In our tests it moved some heavy elements' by next to nothing, and Bi's in Bi₂Se₃ by over half.", "The gradients are those of the magnetic state, whose order, uneven filling of the orbitals or slight distortion can give a site a gradient or an asymmetry that the structure's symmetry forbids. Where it makes a site's atoms differ, the largest is given. An NQR line leaves out the hyperfine field of that order, which would split it.", "The remaining notes are on the crystal's structure and ground state.", "r²SCAN can give a metal moments that are too large, or that the real one lacks, and can choose the wrong order."], "caution": "Some of these results are doubtful; see the notes after them.", "structure": {"cell": {"a": 5.245, "b": 10.442, "c": 4.558, "beta": 124.64}, "sites": [["Ni", "2a", 0, 0, 0], ["Ni", "4h", 0, 0.3787, 0.5], ["Rh", "2b", 0, 0.5, 0], ["Rh", "4h", 0, 0.1268, 0.5], ["Ir", "4g", 0, 0.2462, 0]], "relaxed_in": "r²SCAN", "starting_structure": "a calculated one from the Alexandria database"}, "values": {"sites": {"Ni1": {"Vzz_1e21_V_per_m2": -1.05, "asymmetry": 0.25, "isotope": "61Ni", "quadrupole_coupling_size_MHz": 4.11, "highest_NQR_line_MHz": 2.08}, "Ni2": {"Vzz_1e21_V_per_m2": 0.5, "asymmetry": 0.57, "isotope": "61Ni", "quadrupole_coupling_size_MHz": 1.97, "highest_NQR_line_MHz": 1.04}, "Rh1": {"Vzz_1e21_V_per_m2": 2.51, "asymmetry": 0.64}, "Rh2": {"Vzz_1e21_V_per_m2": 1.76, "asymmetry": 0.79}, "Ir": {"Vzz_1e21_V_per_m2": -5.32, "asymmetry": 0.99, "isotope": "191Ir", "quadrupole_coupling_size_MHz": 105, "highest_NQR_line_MHz": 60.4}}}, "ground_state": {"method": "r²SCAN", "program": "our DFT code", "energy_above_hull_meV_per_atom": 51, "magnetic_order": "ferromagnetic"}, "notes_on_the_results": {"notes": ["By Löwdin's projections in our DFT code, Ir's d orbitals hold 7.90 electrons, and dxy + dx²−y² − (dxz + dyz)/2 − dz² is +0.04, with z along the axis of Vzz. These counts move charge from anions to cations, so they compare only between sites with like neighbours, and to about 0.03 electron. A positive imbalance makes Vzz more positive, but uneven p orbitals, which aren't counted, often outweigh it.", "The gradient at Ir is less sure than the known error says.", "The gradient at Ni1 and Ni2 is less sure than the known error says. In our repeats of gradients over 0.3 × 10²¹ V/m² that passed our other checks, our DFT code's and VASP's sizes differed by over a quarter at 17 of 48 sites of Ni, against 4% of the sites of most other elements.", "At Ni1, Ni2, Rh1 and Rh2, a coarser mesh of k-points may change the gradient by up to a quarter, or by 0.04 × 10²¹ V/m² where it is small.", "Where the asymmetry is near 1, Vzz's sign and axis say little."]}, "run_times": {"this_property": ["Our DFT code, r²SCAN single point with electric field gradients (8 atoms, 3,840 k-points, spin-polarised): 3.1 min on 16 vCPUs (Intel Xeon).", "Our DFT code, r²SCAN single point with electric field gradients on a coarser k-mesh as a check (8 atoms, 1,728 k-points, spin-polarised): 3.1 min on 16 vCPUs (Intel Xeon).", "Our DFT code, r²SCAN single point (8 atoms, 960 k-points, spin-polarised): 86 s on 16 vCPUs (AMD EPYC).", "Together these used 2.0 vCPU-hours."]}}